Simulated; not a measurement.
{"formula": "Pu2RuPt3Si4", "space_group": "P-4m2", "property": "orbital make-up of the electronic states", "method": {"name": "r²SCAN, with Löwdin's projections of the states", "program": "our DFT code", "known_error": "In our tests on 61 crystals, our DFT code and VASP agreed within 0.05 eV on a centre and 1 point on a share nine times in ten, but another choice of orbitals often changes a share by 10 to 60% of itself, and typically moves a centre by 0.1 eV, or by 0.3 for an early metal's d and 0.7 for a metal's p."}, "notes": ["Our DFT code projects the states on free atoms' orbitals, made orthogonal by Löwdin's method, and our own script averages over energy, so counts and shares are approximate.", "A shell's centre is the mean energy of the middle 80% of its filled states, over all its element's atoms, and its marks are the means around their 10% and 90% points. Its count includes its share of the bonds, so a formally empty shell has one too.", "Energies are from the Fermi level, and states are counted down to −12 eV, or −17 for Pu 6d and Si 3p. A shell may have gaps between its marks, so its centre is a mean and needn't be a level. Weight in a distant band can pull a mark far out, and the centre too.", "In reality the 5f states of Pu are much changed by spin–orbit coupling and by correlation, which are left out, so their figures are only a rough guide.", "Densities of states are of both spins, and are converged to about 5%, except beside narrow peaks and in dips. Those at the Fermi level are averaged over about 0.1 eV, so beside a steep edge they take in its tail.", "The rest of the states lies in shells that aren't named, such as most elements' outer s, or in no orbital, as between the atoms. Most metals' empty p shells aren't projected on, so their neighbours' counts and shares take in part of that weight.", "The d shell of Pu is wide enough to take in part of the neighbours' states, so its weight in the filled states and at the Fermi level can be too high.", "These states are calculated without spin–orbit coupling, which would split Pt 5d.", "The remaining notes are on the crystal's structure and ground state.", "A partly filled 5f shell has several states in r²SCAN, and a calculation can end in one that is up to 0.1 eV per atom above the lowest, with another gap and another ranking of the magnetic orders. In our tests, r²SCAN's volumes for metals with moments on plutonium ran from 6% too small to 10% too large.", "The ground state's moments on plutonium are the spins alone, without the orbital moments that spin–orbit coupling brings. The real moments on plutonium, and their order, may be quite different, and in many such metals they vanish.", "DFT can miss strong correlation in the 5f bands of plutonium, so the real states at the Fermi level may be quite different.", "r²SCAN can give a metal moments that are too large, or that the real one lacks, and can choose the wrong order."], "caution": "The crystal's structure or ground state is in some doubt; see the notes after the results.", "values": {"filled_shells": {"Pu 6d": {"electrons_per_atom": 2.6, "centre_eV": -3.68, "lower_mark_eV": -9.4, "upper_mark_eV": -0.5}, "Pu 5f": {"electrons_per_atom": 5.3, "centre_eV": -1.22, "lower_mark_eV": -2.2, "upper_mark_eV": -0.3}, "Ru 4d": {"electrons_per_atom": 7.5, "centre_eV": -2.65, "lower_mark_eV": -5.4, "upper_mark_eV": -1.0}, "Pt 5d": {"electrons_per_atom": 8.8, "centre_eV": -4.73, "lower_mark_eV": -6.7, "upper_mark_eV": -2.4}, "Si 3p": {"electrons_per_atom": 2.7, "centre_eV": -4.14, "lower_mark_eV": -7.3, "upper_mark_eV": -0.9}}, "states_at_the_fermi_level_per_eV_per_atom": 0.58, "mean_states_per_eV_per_atom_in_ranges_from_the_fermi_level": {"−1.5 to 0 eV": 0.9, "−0.3 to 0 eV": 0.61, "0 to 0.3 eV": 0.92, "0 to 1.5 eV": 0.62}, "shares_at_the_fermi_level_percent": {"Pu 5f": 57, "Pu 6d": 13, "Si 3p": 12, "Pt 5d": 6, "Ru 4d": 6, "the rest": 5}, "states_at_the_fermi_level_per_eV_per_atom_of_its_element": {"Pu 6d": 0.37, "Pu 5f": 1.67, "Ru 4d": 0.36, "Pt 5d": 0.12, "Si 3p": 0.18}}, "structure": {"cell": {"a": 4.173, "c": 9.869}, "sites": [["Pu", "2g", 0, 0.5, 0.2543], ["Ru", "1a", 0, 0, 0], ["Pt", "1b", 0.5, 0.5, 0], ["Pt", "2g", 0, 0.5, 0.6247], ["Si", "1c", 0.5, 0.5, 0.5], ["Si", "1d", 0, 0, 0.5], ["Si", "2g", 0, 0.5, 0.8704]], "relaxed_in": "r²SCAN", "starting_structure": "a calculated one from the Alexandria database"}, "ground_state": {"method": "r²SCAN", "program": "our DFT code", "energy_above_hull_meV_per_atom": 0, "magnetic_order": "antiferromagnetic"}, "notes_on_the_results": {"notes": ["Within 1.5 eV of the Fermi level the density of states, per eV and atom and averaged over about 0.1 eV, is highest (1.55) at the lower end of that range. Within 1.5 eV of the Fermi level it is lowest (0.34) at +1.45 eV.", "The remaining notes are on the crystal's structure and ground state.", "In its magnetic order, a distortion shifts atoms by up to 0.01 Å, which is averaged out in the structure that is given."]}, "run_times": {"this_property": ["Our DFT code, r²SCAN single point with density of states (20 atoms, 180 k-points, 896-point k-mesh for the density of states, spin-polarised): 7.0 min on 16 vCPUs (Intel Xeon)."]}}